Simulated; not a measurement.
{"formula": "Sm2Bi2Ti3O12", "space_group": "I4/mmm", "property": "refractive index and optical absorption", "method": {"name": "r²SCAN by independent particles, moved to HSE06's gap, without excitons, local fields, phonons or spin–orbit coupling", "program": "our DFT code"}, "notes": ["If p, d or f levels of Bi form a band edge, spin–orbit coupling mixes them, which can brighten a weak or forbidden transition, though not one that parity forbids, and can shrink the spread between polarisations. The 4f electrons of Sm are held in the core, so every transition from or to them is missing, and the real crystal can absorb light below these onsets.", "The onsets share the error of HSE06's gap. In our tests on 25 oxides of early transition metals to which it gave 2 to 4 eV, HSE06 missed the measured gap, mostly an edge of absorption, by 0.4 eV on average, and was usually too wide.", "Coordinates of k are in the reciprocal axes of the conventional cell.", "The remaining notes are on the crystal's structure and ground state.", "Sm is calculated as trivalent, with its 4f electrons held in the core, so their moment and levels are left out. Its PAW file is pslibrary's, regenerated with an added f projector that was set by agreement with VASP.", "Sm's empty 4f level may really lie below the conduction band, and narrow the gap.", "The gap in r²SCAN is usually too narrow, unless a real 4f level lies inside it.", "The ground state's values with spin–orbit coupling are our DFT code's without it, plus the changes that VASP finds in r²SCAN, since our DFT code can't add it with our PAW files that hold 4f electrons in the core."], "caution": "Some of these results are doubtful; see the notes after them.", "values": {"refractive_index_at_long_wavelengths": 2.28, "electronic_permittivity": 5.22, "refractive_index_at_589_nm": 2.35, "refractive_index_at_589_nm_by_polarisation": {"across c": 2.36, "along c": 2.33}, "birefringence_at_long_wavelengths": 0.022, "birefringence_at_589_nm": 0.027, "abbe_number": 27, "onset_of_direct_absorption_at_1_per_μm_eV": 4.6, "onset_above_band_gap_eV": 0.94, "onset_of_direct_absorption_at_10_per_μm_eV": 5.07, "direct_absorption_at_589_nm_per_μm": 0, "efficiency_of_an_ideal_solar_cell_0.5_μm_thick_by_direct_absorption_percent": 0.0}, "structure": {"cell": {"a": 3.793, "c": 32.663}, "sites": [["Sm", "4e", 0, 0, 0.4343], ["Bi", "4e", 0, 0, 0.289], ["Ti", "2a", 0, 0, 0], ["Ti", "4e", 0, 0, 0.1271], ["O", "4c", 0, 0.5, 0], ["O", "4d", 0, 0.5, 0.25], ["O", "4e", 0, 0, 0.0587], ["O", "4e", 0, 0, 0.1815], ["O", "8g", 0, 0.5, 0.1136]], "relaxed_in": "r²SCAN", "starting_structure": "a calculated one from the Materials Project"}, "ground_state": {"method": "r²SCAN", "program": "our DFT code", "energy_above_hull_meV_per_atom": 35, "magnetic_order_without_4f_moments": "none"}, "notes_on_the_results": {"notes": ["Every transition is moved up by 1.16 eV, which makes the least direct gap 4.00 eV, as in HSE06. The band gap in HSE06 is 3.66 eV, and without phonons nothing is absorbed between the two.", "The transition across r²SCAN's least direct gap, at the zone-boundary point k = (0, 0, 1), is weak: its Kane energy 2|p|²/m is 0.51 eV, as a mean over polarisations (0.76 across c and 0.00 along c). That is summed over the 3 transitions within about 0.03 eV of the lowest. The first transition at that point whose mean Kane energy is 1 eV or more lies 0.65 eV higher.", "Direct absorption that is under 1 per μm, but can still matter in a thick piece, begins at the least direct gap of 4.00 eV.", "Some polarisation reaches 1 per μm at 4.13 eV, but from 4.26 to 4.57 eV none does, and only at 4.66 eV do they all. By axis, it is first reached at 4.13 eV across c and 4.66 eV along c. In between, the strongest absorption falls back to 0.77 per μm, at 4.46 eV.", "Up to 11 eV, the mean ε₂, smoothed, has peaks of 9.3 at 6.4 eV, 9.4 at 7.8 eV and 7.5 at 8.9 eV.", "A weaker band lies below the main absorption, and the onset at 1 per μm may be either's."], "on_the_method": {"known_error": "We have no test with 4f electrons held in the core, and in our tests on 54 other crystals with direct gaps over 1.2 eV, it missed the refractive index measured below the gap by 3% on average."}}, "run_times": {"this_property": ["Our DFT code, HSE06 single point with band energies (19 atoms, 49 k-points, bands at 6 k-points): 2.5 min on 16 vCPUs (AMD EPYC).", "Our DFT code, r²SCAN single point with independent-particle optics, 2 runs (19 atoms, 81 k-points): 25 s (1 k-point for the optics, 54 empty bands) and 4.4 min (78 empty bands) on 4 vCPUs (AMD EPYC).", "Together these used 60 vCPU-minutes."]}}